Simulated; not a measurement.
{"formula": "SrZrTe4", "space_group": "Cmcm", "property": "band gap", "method": {"name": "HSE06, without phonons or spin–orbit coupling, but for the values that name the coupling", "program": "dft", "known_error": "In our tests HSE06 closed several narrow gaps, of up to 0.3 eV, and an optical one of 0.75 eV. A zero can also be false where the real crystal has a lower symmetry."}, "notes": ["The calculation keeps the crystal's symmetry, so it could miss a gap that needs orbitals or charges to order, or atoms to pair."], "values": {"band_gap_eV": 0.0, "band_gap_with_spin_orbit_eV": 0.0}, "structure": {"cell": {"a": 5.679, "b": 23.68, "c": 5.883}, "sites": [["Sr", "4c", 0, 0.1311, 0.25], ["Zr", "4c", 0, 0.4182, 0.25], ["Te", "4c", 0, 0.5456, 0.25], ["Te", "4c", 0, 0.9332, 0.25], ["Te", "8f", 0, 0.3102, 0.0078]], "relaxed_in": "r²SCAN+rVV10", "starting_structure": "a calculated one from the Open Quantum Materials Database"}, "ground_state": {"method": "r²SCAN+rVV10", "program": "dft", "energy_above_hull_meV_per_atom": 116, "band_gap_eV": 0.0, "band_gap_with_spin_orbit_eV": 0.0, "magnetic_order": "none"}, "notes_on_the_results": {"notes": ["When HSE06 is made self-consistent with spin–orbit coupling, there is still no gap."]}, "run_times": {"this_property": ["HSE06 single point with band energies (12 atoms, 60 k-points, bands at 12 k-points): 64 s on 32 vCPUs (Intel Xeon).", "r²SCAN+SOC single point with band energies (12 atoms, 72 k-points, with a search for the band edges over many further k-points): 24 s on 16 vCPUs (AMD EPYC).", "HSE06+SOC single point with band energies (12 atoms, 60 k-points, bands at 3 k-points): 11 min on 16 vCPUs (Intel Xeon).", "r²SCAN single point (12 atoms, 36 k-points): 14 s on 4 vCPUs (Intel Xeon).", "r²SCAN single point (12 atoms, 280 k-points): 10 s on 16 vCPUs (AMD EPYC).", "r²SCAN single point with band energies (12 atoms, 189 k-points, bands at 134 k-points): 22 s on 16 vCPUs (AMD EPYC).", "Together these used 3.7 vCPU-hours."]}}